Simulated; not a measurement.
{"formula": "Sr2Ni3ZnGe4", "space_group": "P-4m2", "property": "optical response and colour of a metal", "method": {"name": "r²SCAN", "program": "dft", "known_error": "In our tests on 21 metals, its reflectance near 633 nm missed the measured one by 4 percentage points in the median, but by 19 to 28 in copper, TiN and AuAl₂, and in an earlier test by 38 in VN."}, "notes": ["The spectrum is that of independent particles, without local fields or spin–orbit coupling. The free electrons' damping isn't calculated, but taken as 0.1 eV. The transitions between bands are smeared by 0.1 eV, and their lifetimes, which would smooth peaks and dips, are left out.", "A reflectance is a flat surface's at normal incidence, and the colour is that of its mirror reflection in daylight. They and ε are means over polarisations. The film is free-standing and has that mean ε, and the sunlight is AM1.5G. The sphere is far smaller than the wavelength, and a value for a range is a mean over photon energy. The dip is the lowest clear local minimum from 390 to 750 nm, and its place is only rough.", "The lowest plasmon is taken as the first energy at which ε₁ rises through zero with an ε₂ under 2, or under 5 if that zero is sharp. The strongest peak of energy loss can lie far higher. Over 8 eV ε₁ often grazes zero, so the plasmon can be many eV wide, and another zero could have counted. Its energy hasn't been tested against measurement."], "values": {"unscreened_plasma_energy_of_free_electrons_eV": 4.71, "least_unscreened_plasma_energy_over_polarisations_eV": 3.63, "polarisation_of_plasmon_and_onset": "across c", "lowest_plasmon_eV": 14.51, "interband_onset_eV": null, "reflectance_percent": {"450 nm": 36, "550 nm": 45, "633 nm": 56, "650 nm": 57}, "permittivity_at_633_nm": {"ε1": -5.3, "ε2": 10}, "dip_in_reflectance": {"wavelength_nm": 430, "reflectance_percent": 34}, "interband_ε2": {"0.5 eV": 57, "0.75 eV": 38, "1 eV": 30, "1.25 eV": 20, "1.5 eV": 15, "2 eV": 9.6, "3 eV": 8.2, "5 eV": 7.7}, "plasmonic_quality_−ε1/ε2_at_633_nm": 0.52, "colour_CIELAB": {"L*": 74, "a*": 5, "b*": 12, "C*": 13}, "sunlight_absorbed_by_an_opaque_piece_percent": 40, "daylight_through_a_10_nm_film_percent": 44, "width_of_hyperbolic_range_eV": 0.0, "absorption_of_a_small_sphere_in_water_um2_per_um3": {"400 to 700 nm": 26, "700 to 1350 nm": 6.3}, "mean_interband_ε2_from_800_to_2500_nm": 30}, "structure": {"cell": {"a": 4.217, "c": 9.992}, "sites": [["Sr", "2g", 0, 0.5, 0.2524], ["Ni", "1a", 0, 0, 0], ["Ni", "2g", 0, 0.5, 0.6173], ["Zn", "1b", 0.5, 0.5, 0], ["Ge", "1c", 0.5, 0.5, 0.5], ["Ge", "1d", 0, 0, 0.5], ["Ge", "2g", 0, 0.5, 0.8635]], "relaxed_in": "r²SCAN", "starting_structure": "a calculated one from the Alexandria database"}, "ground_state": {"method": "r²SCAN", "program": "dft", "energy_above_hull_meV_per_atom": 38, "magnetic_order": "none"}, "notes_on_the_results": {"notes": ["The free electrons' plasma energy is 4.71 eV (5.2 across c and 3.6 along c). The plasmon is given for light polarised across c, where the crystal conducts best. That polarisation's ε₁ first rises through zero at 2.34 eV, but with an ε₂ of 8.9 that is too damped to count as a plasmon. The lowest zero that is sharp, or has little loss, is the plasmon at 14.51 eV.", "Up to 8 eV, the mean ε₂ of the transitions between bands has a local peak of 11 at 4.2 eV. For light polarised across c, the ε₂ of the transitions between bands is already over 1 at 0.3 eV, the lowest energy that is looked at, so no onset is given. A clear window, in which it stays under 1 just above the plasmon, is looked for only where the plasmon lies under 5 eV.", "At 633 nm, depending on the polarisation, it reflects 53% across c and 62% along c, a contrast of 9 points.", "Between 0.5 and 5 eV, a small sphere of it in water absorbs with its most prominent peak at 2.67 eV, where its cross-section for each volume is 32 μm² per μm³ and ε is −0.88 + 5.5i for the polarisation that absorbs most. By 5 eV that cross-section has risen further, to 61. The sphere's plasmon needs ε₁ near −3.5 and a small ε₂.", "From 5.36 eV to 5.96 eV, ε₁ is negative for one polarisation and positive for another, and that is the widest of several such stretches. But to count as hyperbolic it has to be larger in size than ε₂ in both, and no such range is 0.05 eV wide. Within that stretch it comes nearest at 5.61 eV, where ε is −1.3 + 6.6i across c and 1.2 + 5.8i along c."]}, "run_times": {"this_property": ["r²SCAN single point with independent-particle optics (10 atoms, 300 k-points, 75-point k-mesh for the optics, 152 bands, k·p interpolation between the k-points): 87 s on 4 vCPUs (AMD EPYC)."]}}